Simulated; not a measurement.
{"formula": "Co4Ni15Pt", "space_group": "P4/mmm", "property": "magnetic ground state among collinear orders", "method": {"name": "r²SCAN", "program": "dft", "known_error": "On metals of V to Ni other than oxides and halides in our tests, it told rightly whether a magnet has a net moment or is an antiferromagnet in 82 of 96, made strong magnets' net moments 14% too large on average, and gave moments to 13 of 22 that have no magnetic order. Its competing phases and elements may have used any of our builds. Put on one zero, their energies agreed within 0.13 meV per atom in nine of ten, but about one magnetic run in fifty ended in another state."}, "notes": ["The moments are spins alone, and a site's is that within a sphere whose radius is about 0.4 of its atom's shortest bond.", "A label such as Co1 counts that element's sites, in the structure's order.", "The values with spin–orbit coupling rest on a further run, with no atom moved and the spins started along c. All the others leave it out.", "Moments that are too large can reverse the polarisation's sign, as they do in iron.", "r²SCAN puts the magnetic metals Cr, Fe and Co too low in energy beside many of their compounds, so one that has been made can seem unstable, most of all where that element is among its competing phases.", "In our tests r²SCAN made most magnetic metals' net moments too large, a few by over half. A weak moment can be several times too large, and even a large one may not be real."], "caution": "Some of these results are doubtful; see the notes after them.", "structure": {"cell": {"a": 3.562, "c": 17.169}, "sites": [["Co", "2g", 0, 0, 0.205], ["Co", "2g", 0, 0, 0.4021], ["Ni", "1c", 0.5, 0.5, 0], ["Ni", "2e", 0, 0.5, 0.5], ["Ni", "2h", 0.5, 0.5, 0.2052], ["Ni", "2h", 0.5, 0.5, 0.4018], ["Ni", "4i", 0, 0.5, 0.1079], ["Ni", "4i", 0, 0.5, 0.3036], ["Pt", "1a", 0, 0, 0]], "relaxed_in": "r²SCAN", "starting_structure": "a calculated one from the Alexandria database"}, "values": {"magnetic_order": "ferromagnetic", "kind_of_order_is_decided_in_this_method": true, "net_moment_μB_per_formula_unit": 19.38, "magnetisation_T": 1.04, "site_moments_μB": {"Co1": 2.07, "Co2": 2.06, "Ni1": 0.79, "Ni2": 0.85, "Ni3": 0.79, "Ni4": 0.71, "Ni5": 0.85, "Ni6": 0.84, "Pt": 0.3}, "spin_polarisation_at_fermi_level_percent": -74, "with_spin_orbit": {"sizes_of_spin_moments_μB": {"Co": 2.04, "Ni": {"from": 0.67, "to": 0.82}, "Pt": 0.29}, "net_spin_moment_μB_per_formula_unit": 18.72}, "without_it_on_the_same_k_points": {"sizes_of_spin_moments_μB": {"Co": 2.04, "Ni": {"from": 0.67, "to": 0.83}, "Pt": 0.29}, "net_spin_moment_μB_per_formula_unit": 18.8}, "list_of_orders": [{"order": "parallel spins", "energy_meV_per_magnetic_atom": 0}, {"order": "spins opposed in none of the Co1–Ni5 pairs at 2.44 Å, none of the Co2–Ni2 pairs at 2.45 Å, none of the Ni4–Ni6 pairs at 2.45 Å, none of the Ni3–Ni6 pairs at 2.45 Å and all of the Ni5–Ni5 pairs at 3.71 Å (0.8 μB on only 93% of the Ni)", "energy_meV_per_magnetic_atom": 7.7}, {"order": "spins opposed in none of the Co1–Ni5 pairs at 2.44 Å, half of the Co2–Ni2 pairs at 2.45 Å, none of the Ni4–Ni6 pairs at 2.45 Å, none of the Ni3–Ni6 pairs at 2.45 Å and all of the Ni5–Ni5 pairs at 3.71 Å (0.4 to 0.8 μB on only 93% of the Ni)", "energy_meV_per_magnetic_atom": 31}, {"order": "spins opposed in all of the Co1–Ni5 pairs at 2.44 Å, none of the Co2–Ni2 pairs at 2.45 Å, none of the Ni4–Ni6 pairs at 2.45 Å, none of the Ni3–Ni6 pairs at 2.45 Å and none of the Ni5–Ni5 pairs at 3.71 Å", "energy_meV_per_magnetic_atom": 73}]}, "ground_state": {"method": "r²SCAN", "program": "dft", "energy_above_hull_meV_per_atom": 24}, "notes_on_the_results": {"notes": ["By their coarse meshes of k-points, the list's energies can be several meV off.", "The polarisation is averaged over about 0.1 eV, and is negative since it favours the minority spin.", "This is the lowest state found from 53 collinear starts. The list's distances and energies, per Co or Ni atom, are from rougher runs with fewer k-points, on the structure relaxed from parallel spins. With the two compared states relaxed and with the full k-points, the best other state lies 8.1 meV per Co or Ni atom higher. The list leaves out further states, from +40 up."]}}